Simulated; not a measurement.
{"formula": "NiCr3O6", "space_group": "R3", "property": "electric field gradients and quadrupole couplings", "method": {"name": "r²SCAN+U (U = 2.4 eV on Ni and 1 eV on Cr)", "program": "our DFT code", "known_error": "In our tests on 74 crystals, none a known magnet or with a U, 83 quadrupole couplings lay typically 10% from the measured ones, but small ones can be far off, and in four salts with nearly degenerate d orbitals Fe's Mössbauer splittings were mostly 1.6 to 3 times too large."}, "notes": ["The gradients are for atoms at rest. Vzz is the tensor's principal value of largest size. A coupling is the size of eQVzz/h, for the isotope's tabulated quadrupole moment Q (Stone, IAEA, INDC(NDS)-0833, 2021). A site's number counts its element's sites in the structure's order.", "The gradient at Ni is less sure than the known error says. In our repeats of gradients over 0.3 × 10²¹ V/m² that passed our other checks, our DFT code's and VASP's sizes differed by over a quarter at 17 of 48 sites of Ni and 12 of 44 of Ir, against 4% of all others.", "The gradients are those of the magnetic state, whose order, uneven filling of the orbitals or slight distortion can give a site a gradient or an asymmetry that the structure's symmetry forbids. Where it makes a site's atoms differ, the largest is given. An NQR line leaves out the hyperfine field of that order, which would split it.", "The remaining notes are on the crystal's structure and ground state.", "In our tests on oxides, the gap in r²SCAN with a U missed measured ones by 0.5 eV on average, and was about as often too wide as too narrow.", "r²SCAN+U can choose the wrong magnetic order, or give one to a crystal that really has none."], "caution": "Some of these results are doubtful; see the notes after them.", "values": {"sites": {"Ni": {"Vzz_1e21_V_per_m2": -0.153, "asymmetry": 0.0, "isotope": "61Ni", "quadrupole_coupling_size_MHz": 0.598, "highest_NQR_line_MHz": 0.299}, "Cr1": {"Vzz_1e21_V_per_m2": -0.034, "asymmetry": 0.0, "isotope": "53Cr", "quadrupole_coupling_size_MHz": 0.125, "highest_NQR_line_MHz": 0.062}, "Cr2": {"Vzz_1e21_V_per_m2": 7.13, "asymmetry": 0.0, "isotope": "53Cr", "quadrupole_coupling_size_MHz": 25.9, "highest_NQR_line_MHz": 12.9}, "Cr3": {"Vzz_1e21_V_per_m2": 0.8, "asymmetry": 0.0, "isotope": "53Cr", "quadrupole_coupling_size_MHz": 2.92, "highest_NQR_line_MHz": 1.46}, "O1": {"Vzz_1e21_V_per_m2": -3.48, "asymmetry": 0.97, "Vzz_axis": "at 73° to its shortest bond (to Cr)", "isotope": "17O", "quadrupole_coupling_size_MHz": 2.15, "highest_NQR_line_MHz": 0.572}, "O2": {"Vzz_1e21_V_per_m2": -4.81, "asymmetry": 0.09, "Vzz_axis": "at 74° to its shortest bond (to Cr)", "isotope": "17O", "quadrupole_coupling_size_MHz": 2.98, "highest_NQR_line_MHz": 0.892}}}, "structure": {"cell": {"a": 4.963, "c": 13.532}, "sites": [["Ni", "3a", 0, 0, 0], ["Cr", "3a", 0, 0, 0.1998], ["Cr", "3a", 0, 0, 0.5057], ["Cr", "3a", 0, 0, 0.7035], ["O", "9b", 0.0028, 0.6844, 0.1069], ["O", "9b", 0.0428, 0.3634, 0.2695]], "relaxed_in": "r²SCAN+U (U = 2.4 eV on Ni and 1 eV on Cr)", "starting_structure": "a calculated one from the Open Quantum Materials Database"}, "ground_state": {"method": "r²SCAN+U", "program": "our DFT code", "energy_above_hull_meV_per_atom": 28, "magnetic_order": "antiferromagnetic"}, "notes_on_the_results": {"notes": ["By Löwdin's projections, O1's p orbital along the axis of Vzz holds 1.73 electrons, and the two across it 1.65 each on average; O2's p orbital along the axis of Vzz holds 1.76 electrons, and the two across it 1.65 each on average. These counts move charge from anions to cations, so they compare only between sites with like neighbours, and to about 0.03 electron. In our tests an imbalance of under 0.2 electron followed the gradient poorly.", "Where the asymmetry is near 1, Vzz's sign and axis say little.", "The remaining notes are on the crystal's structure and ground state.", "The electrons with a U may settle in several states, and this is the lowest that a search found in this cell."]}, "run_times": {"this_property": ["Our DFT code, r²SCAN+U single point with electric field gradients (20 atoms, 500 k-points, spin-polarised): 36 s on 16 vCPUs (AMD EPYC).", "Our DFT code, r²SCAN+U single point (20 atoms, 500 k-points, spin-polarised): 45 s on 16 vCPUs (AMD EPYC).", "Together these used 22 vCPU-minutes."]}}